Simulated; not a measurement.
{"series": "Added Cl atoms in amorphous In–Ga–Zn oxide (In:Ga:Zn = 4:1:1)", "what_changes": "the site", "about": "These values are gathered from the members' own records, and the series may have further members that aren't given here. A pair of members is compared in the methods that have both. The methods disagree on it if two put it in opposite orders, each by more than any stated margin, and it's otherwise too close to tell if one is within that margin. Signs are counted likewise. A percentage is null where the mean size is within the margin. Agreement between methods doesn't show that they're right.", "quantities": [{"quantity": "the formation energy at charge −1, in eV", "methods_and_checks": ["Plane-wave PAW DFT in our DFT code, in periodic amorphous cells of about 72 metal atoms that a learned potential quenched and r²SCAN relaxed. r²SCAN found the structures, and the hybrids are single points there. DD-PBE0 has 1/ε∞ of exact exchange, and HISS is a double range-separated hybrid. Each site is an O that was chosen at random, apart from its cell's others. \"HSE06, relaxed\" is no single point, but has each structure converged again in HSE06. At each charge DFT relaxed starting structures about the site. Where a first round of those gave a form of the wanted sort, with an even number of electrons, a learned potential proposed more. The lowest form of that sort was taken, which needn't be the lowest in the cell. Where hops were searched, it then settled, step by step, into any lower minimum that it reaches with its charge kept, either over less than 0.2 eV or, if that minimum is no hop away, by a way no higher than its lowest hop. The film wasn't annealed about it. Only the ion Cl⁻ was searched, between the film's atoms or in the place of an O that it pushes out. The first starts lay within about 3.5 Å of the chosen O, and were followed wherever they relaxed to. A formation energy has the Fermi level at the same method's conduction edge, counts Cl from ½Cl₂ at rest, and has Kumagai and Oba's correction for a charge's images. A site that has no such form, as one that traps nothing, has no value. At 30 sites of ten such defects in three compositions, r²SCAN's search was repeated with up to twice the starts and other random shakes. Of their 55 forms, 51 kept their energy within 0.05 eV. The other four differed by 0.3 to 0.5 eV (20 to 35% of r²SCAN's mean gap), two each way, so a search can miss a lower form. In cells four times as large, relaxed again in r²SCAN at the lower cutoff and with no new search, 55 formation energies moved by 0.13 eV, and 39 levels by 0.12 (root mean squares; both about 9% of that gap). Those of charged added O, of two holes and of two trapped electrons moved by up to 0.5. At the same structures, 16 r²SCAN levels differed in VASP by 0.04 eV, and 47 formation energies by 0.08 (root mean squares; 3 and 6% of that gap). No energy or level of this defect in an amorphous film was compared with a measurement, so those and their trends with composition are unchecked. In crystals, the enthalpies of making ZnCl₂, GaCl₃ and InCl₃ from their metals' oxides and Cl₂, with O₂ given off, were compared with measured ones, at 298 K and with r²SCAN's harmonic modes. HSE06's were 0.06 eV off for each Cl (a root mean square; 25% of these small enthalpies), within our bar of 0.2 eV, r²SCAN's 28%, DD-PBE0's 24% and HISS's 9%. HSE06's changes between metals were off by 12% of the measured changes, within our bar of 50%. None has dispersion, which would lower these open crystals, so errors may cancel there. HSE06's gap of amorphous InGaZnO₄ is 21% under measured ones, and DD-PBE0's and HISS's are 8 to 9% over."], "members": [{"member": "cell 1, site 98", "note": "Its own metals are In3Zn. Its defect led to a lower form of the cell.", "r²SCAN": -0.44, "HSE06": -0.1, "DD-PBE0": -0.45, "HISS": -0.39}, {"member": "cell 2, site 171", "note": "Its own metals are In4. A form of it settled lower while its hops were searched.", "r²SCAN": -0.52, "HSE06": -0.22, "DD-PBE0": -0.58, "HISS": -0.68, "HSE06, relaxed": -0.26}, {"member": "cell 3, site 166", "note": "Its own metals are In3Zn.", "r²SCAN": -0.82, "HSE06": -0.83, "DD-PBE0": -1.2, "HISS": -1.64, "HSE06, relaxed": -0.89}, {"member": "cell 4, site 133", "note": "Its own metals are In4. A form of it settled lower while its hops were searched.", "r²SCAN": -0.52, "HSE06": -0.46, "DD-PBE0": -0.83, "HISS": -1.19, "HSE06, relaxed": -0.52}, {"member": "cell 5, site 103", "note": "Its own metals are InGaZn2.", "r²SCAN": -0.85, "HSE06": -0.58, "DD-PBE0": -0.93, "HISS": -0.99, "HSE06, relaxed": -0.62}, {"member": "cell 6, site 86", "note": "Its own metals are InZn2. A form of it settled lower while its hops were searched.", "r²SCAN": -0.92, "HSE06": -0.99, "DD-PBE0": -1.36, "HISS": -1.92, "HSE06, relaxed": -1.03}, {"member": "cell 7, site 169", "note": "Its own metals are In3.", "r²SCAN": -0.63, "HSE06": -0.45, "DD-PBE0": -0.8, "HISS": -0.99, "HSE06, relaxed": -0.49}], "agreement": {"margin": 0.05, "all methods": {"on_each_member's_sign": {"agree": 7, "disagree": 0}, "on_each_pair's_order": {"agree": 16, "disagree": 2, "too_close_to_tell": 3}}, "HSE06 against r²SCAN": {"on_each_member's_sign": {"agree": 7, "disagree": 0}, "on_each_pair's_order": {"agree": 18, "disagree": 0, "too_close_to_tell": 3}, "mean_difference": 0.153, "mean_absolute_difference_as_percent_of_the_mean_size": 26.2, "mean_absolute_difference_in_changes_between_members_as_percent_of_their_mean_size": 85.8}, "DD-PBE0 against r²SCAN": {"on_each_member's_sign": {"agree": 7, "disagree": 0}, "on_each_pair's_order": {"agree": 18, "disagree": 0, "too_close_to_tell": 3}, "mean_difference": -0.207, "mean_absolute_difference_as_percent_of_the_mean_size": 30.9, "mean_absolute_difference_in_changes_between_members_as_percent_of_their_mean_size": 90.0}, "HISS against r²SCAN": {"on_each_member's_sign": {"agree": 7, "disagree": 0}, "on_each_pair's_order": {"agree": 16, "disagree": 2, "too_close_to_tell": 3}, "mean_difference": -0.443, "mean_absolute_difference_as_percent_of_the_mean_size": 68.1, "mean_absolute_difference_in_changes_between_members_as_percent_of_their_mean_size": 209.2}, "HSE06, relaxed against r²SCAN": {"on_each_member's_sign": {"agree": 6, "disagree": 0}, "on_each_pair's_order": {"agree": 12, "disagree": 0, "too_close_to_tell": 3}, "mean_difference": 0.075, "mean_absolute_difference_as_percent_of_the_mean_size": 19.0, "mean_absolute_difference_in_changes_between_members_as_percent_of_their_mean_size": 90.9}}}, {"quantity": "the barrier of the lowest hop found at charge −1 (Cl moves to another place), in eV", "methods_and_checks": ["Plane-wave PAW DFT in our DFT code, in periodic amorphous cells of about 72 metal atoms that a learned potential quenched and r²SCAN relaxed. r²SCAN found the structures, and the hybrids are single points there. DD-PBE0 has 1/ε∞ of exact exchange, and HISS is a double range-separated hybrid. Each site is an O that was chosen at random, apart from its cell's others. \"HSE06, relaxed\" is no single point, but has each structure converged again in HSE06. At each charge DFT relaxed starting structures about the site. Where a first round of those gave a form of the wanted sort, with an even number of electrons, a learned potential proposed more. The lowest form of that sort was taken, which needn't be the lowest in the cell. Where hops were searched, it then settled, step by step, into any lower minimum that it reaches with its charge kept, either over less than 0.2 eV or, if that minimum is no hop away, by a way no higher than its lowest hop. The film wasn't annealed about it. Only the ion Cl⁻ was searched, between the film's atoms or in the place of an O that it pushes out. The first starts lay within about 3.5 Å of the chosen O, and were followed wherever they relaxed to. A hop moves the defect by over 1.5 Å, or changes which anions are bonded to each other. It keeps its charge all the way, and in r²SCAN has a barrier back of at least 0.15 eV. Ways on which the charge leaves for a band weren't aimed at, and don't count. A move of under 2.5 Å counts only if the ion both loses a metal and gains one. Changing places with an O was hardly searched. A hop may only cross the void that it's in, and leaving that can take several times as much, so the lowest doesn't show how mobile it is. A hop's barrier is r²SCAN's highest saddle over the start, with no zero-point energy or correction for images. Where it has several, those within 0.1 eV of that one were tested too, and some lower ones, as where its prefactor is large. Its rate adds the waiting time over any of them that lengthens the wait by a quarter or more in some method. An untested one may still be the slowest. A rate is along that one way, and counts no time in any minimum but the start. A hop's end may fall further. A single hop may be undone, so these aren't the activation energies of diffusion. A hop is a site's lowest of its sort in r²SCAN, even where the defect would sooner ionise. A site has no value where none of that sort was converged, and may have none where its search suggests a lower one, so those that have one needn't be typical. Nor has it one in a method in which the hop is shallow, with a filled level at its start or a counted saddle over the conduction edge or within 0.3 eV of it. Of a site's hops that end with the same sort of bonds among anions, only the lowest counts, and none does where a lower way was left unjoined. At 14 sites of seven such defects in two compositions, r²SCAN's search was repeated with about twice the starts and paths. Two, of F and Cl in an O's place, found lower starts and hadn't ended. Of the others' 14 lowest barriers, eight stayed within 0.05 eV, and six fell, by 3 to 23%, so a lower hop is often missed. Converged again in cells four times as large, in r²SCAN at the lower cutoff, 13 barriers moved by 0.06 eV (root mean square; 4% of their mean), and one of them by about 20%. Another, which moves 26 atoms, didn't converge there. At the same structures, 94 r²SCAN barriers, none of them O₂'s, differed in VASP by 0.05 eV (root mean square; 4% of their mean), and the oxide ion's by 9%. Against the RPA at the same structures, 131 barriers of F, Cl, N₂ and the oxide ion differed by 8% in r²SCAN, 4% in HSE06, 5% in DD-PBE0 and 14% in HISS (root mean squares, over their mean of 1.3 eV). These defects' prefactors weren't tested, and nor was the harmonic approximation. We know of no measured barrier or rate that is surely this defect's, so these values are unchecked."], "members": [{"member": "cell 1, site 98", "note": "Its own metals are In3Zn. Its defect led to a lower form of the cell. It starts from a lower form than the first search's, into which it settled.", "r²SCAN": 1.92, "HSE06": 1.93, "DD-PBE0": 1.94, "HISS": 2.01, "HSE06, relaxed": 1.96}, {"member": "cell 2, site 171", "note": "Its own metals are In4. It starts from a lower form than the first search's, into which it settled.", "r²SCAN": 1.39, "HSE06": 1.2, "DD-PBE0": 1.2, "HISS": 1.08, "HSE06, relaxed": 1.2}, {"member": "cell 3, site 166", "note": "Its own metals are In3Zn.", "r²SCAN": 2.13, "HSE06": 2.22, "DD-PBE0": 2.22, "HISS": 2.36}, {"member": "cell 4, site 133", "note": "Its own metals are In4. It starts from a lower form than the first search's, into which it settled.", "r²SCAN": 1.07, "HSE06": 1.13, "DD-PBE0": 1.13, "HISS": 1.17, "HSE06, relaxed": 1.15}, {"member": "cell 5, site 103", "note": "Its own metals are InGaZn2.", "r²SCAN": 2.08, "HSE06": 1.85, "DD-PBE0": 1.84, "HISS": 1.62, "HSE06, relaxed": 1.85}, {"member": "cell 6, site 86", "note": "Its own metals are InZn2. It starts from a lower form than the first search's, into which it settled.", "r²SCAN": 2.06, "HSE06": 2.3, "DD-PBE0": 2.32, "HISS": 2.73, "HSE06, relaxed": 2.32}, {"member": "cell 7, site 169", "note": "Its own metals are In3.", "r²SCAN": 1.33, "HSE06": 1.31, "DD-PBE0": 1.31, "HISS": 1.35, "HSE06, relaxed": 1.31}], "agreement": {"margin": 0.05, "all methods": {"on_each_member's_sign": {"agree": 7, "disagree": 0}, "on_each_pair's_order": {"agree": 15, "disagree": 4, "too_close_to_tell": 2}}, "HSE06 against r²SCAN": {"on_each_member's_sign": {"agree": 7, "disagree": 0}, "on_each_pair's_order": {"agree": 16, "disagree": 3, "too_close_to_tell": 2}, "mean_difference": -0.00571, "mean_absolute_difference_as_percent_of_the_mean_size": 7.0, "mean_absolute_difference_in_changes_between_members_as_percent_of_their_mean_size": 38.3}, "DD-PBE0 against r²SCAN": {"on_each_member's_sign": {"agree": 7, "disagree": 0}, "on_each_pair's_order": {"agree": 16, "disagree": 3, "too_close_to_tell": 2}, "mean_difference": -0.00286, "mean_absolute_difference_as_percent_of_the_mean_size": 7.3, "mean_absolute_difference_in_changes_between_members_as_percent_of_their_mean_size": 40.0}, "HISS against r²SCAN": {"on_each_member's_sign": {"agree": 7, "disagree": 0}, "on_each_pair's_order": {"agree": 15, "disagree": 4, "too_close_to_tell": 2}, "mean_difference": 0.0486, "mean_absolute_difference_as_percent_of_the_mean_size": 15.7, "mean_absolute_difference_in_changes_between_members_as_percent_of_their_mean_size": 85.0}, "HSE06, relaxed against r²SCAN": {"on_each_member's_sign": {"agree": 6, "disagree": 0}, "on_each_pair's_order": {"agree": 11, "disagree": 2, "too_close_to_tell": 2}, "mean_difference": -0.01, "mean_absolute_difference_as_percent_of_the_mean_size": 8.3, "mean_absolute_difference_in_changes_between_members_as_percent_of_their_mean_size": 42.7}}}]}